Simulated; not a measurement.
{"conductor": "Ru (hcp)", "boundary": "(11-23)[1-100] symmetric tilt boundary", "disorientation_deg": 87, "guest": "Ag", "series": ["The resistance that guests add to the (11-23)[1-100] symmetric tilt boundary of Ru (hcp)", "The resistance that Ag adds to conductors' grain boundaries"], "method": "Landauer transmission at zero bias between two semi-infinite perfect crystals, from plane-wave PAW DFT in our DFT code, in r²SCAN, PBEsol and LAK (the meta-GGA of Lebeda, Aschebrock and Kümmel), all on one structure. The junction's potential comes from a slab of 101 atoms, with about 15 Å or more of each crystal, k-points that span 38 Å or more, a Gaussian smearing of 0.1 eV and no search for lower electronic states. Each crystal's potential comes from a bulk run of its own. The plane waves fade out smoothly around 450 eV in r²SCAN, 360 eV in PBEsol and 570 eV in LAK. The conductance per area, G, is averaged over the electrons' energies at 300 K, with the atoms at rest, and is summed over 497 inequivalent k-points in r²SCAN, which the program refined. With G₁ and G₂ the perfect crystals' ballistic conductances, the specific resistance is 1/G − (1/G₁ + 1/G₂)/2, a formula that takes the arriving electrons' directions to be randomised. 1 fΩ m² is 10⁻¹⁵ Ω m². Those sizes and methods are of the cell with 3.63 guests per nm². The clean boundary has the same cutoffs, in its own repeat.", "structure_found_by": "The clean boundary is flat, ordered and at 0 K. 1,621 trials on interatomic potentials, ranked by the learned potential PET-MAD, proposed its forms. r²SCAN relaxed the best in a periodic bicrystal, whose boundaries are about 13 Å apart, and this is the lowest that ended soundly, or the simplest that ties with it. It was then set between two perfect crystals at r²SCAN's lattice, which were held at the offset of that bicrystal's grains, and r²SCAN relaxed the 19 Å between them again, in a slab with about 7 Å or more of each. At 1.21 guests per nm², a learned potential proposed the guest's sites, r²SCAN relaxed 7 of them, and the lowest sound one was taken. Each denser cell starts from that site in a smaller repeat, with no new search, so it needn't be the lowest form at its coverage, and whether it would form wasn't calculated. Every cell was relaxed as a bicrystal with guests at one of its two boundaries, whose grains could part and slide, and then between perfect crystals as the clean one was. The guests are an ordered array, and not a random one. The dilute guest had no moment over 0.1 μB, so no cell has spin.", "tests": "On 15 ordered grain boundaries in 11 conductors, 25 Å of each crystal in the slab changed the resistance by at most 0.5%. Relaxing a region about 10 Å thicker around each of those boundaries changed its resistance by at most 2%. As a second code, SIESTA with TBtrans repeated 200 of our smaller ordered boundaries in PBEsol, on the same structures and by the same formula. Of those, 95 had a guest, and 183 were drawn at random. It gave no result on 2 more. Our DFT code's whole resistance differed from SIESTA's by a median 1.3%, and by at most 20%. In seven null tests, in which the guest was the host's own atom in a shaken supercell, the resistance came within 1.5% of the clean boundary's, and our margin for a real change is twice that. Without the refined run, what the guests add in the main method moved by a median 0.2% of the clean boundary's resistance, and by at most 3%, in 51 cells of 19 cases. A null test at copper's coherent twin was then 3.6% off, so without that run the margin is 7% at a boundary that reflects under a tenth.", "lab_check": "We found no usable measurement of what a known amount of an impurity adds to a boundary's resistance. On elemental metals' clean boundaries this method missed its lab check, as in earlier studies, since real polycrystals resisted up to several times as much.", "the_dilute_site": {"about": "In r²SCAN, PBEsol and RPBE, on r²SCAN's structures, scaled to each method's lattice, at a fixed length and at 0 K. A negative energy favours the boundary over the guest's lowest site in the bulk. In 20 tests, twice the area moved such an energy by about 0.04 eV on average (3 to 6% of the mean size), and by 0.2 eV at most. The lab check above isn't of these energies.", "sort": "in place of Ru", "distance_from_the_boundary's_plane_A": 0.0, "segregation_energy_eV": {"r²SCAN": -1.25, "PBEsol": -1.2, "RPBE": -1.19}}, "by_coverage": [{"guests_per_nm2": 1.21, "guests'_spacing_along_their_rows_and_between_those_A": [9.2, 9.0], "doubts": ["Some of these results are doubtful; see the notes after them."], "results": {"r²SCAN": {"specific_resistance_fOhm_m2": 0.669, "conductance_per_fOhm_m2": 0.8046, "perfect_crystal's_ballistic_conductance_per_fOhm_m2": 1.74, "percent_of_channels_reflected": 53.8, "program's_estimate_of_the_k_sum's_error_in_the_conductance_percent": 0.8}, "PBEsol": {"specific_resistance_fOhm_m2": 0.668, "conductance_per_fOhm_m2": 0.8027, "perfect_crystal's_ballistic_conductance_per_fOhm_m2": 1.73, "percent_of_channels_reflected": 53.6, "program's_estimate_of_the_k_sum's_error_in_the_conductance_percent": 0.8}, "LAK": {"specific_resistance_fOhm_m2": 0.676, "conductance_per_fOhm_m2": 0.801, "perfect_crystal's_ballistic_conductance_per_fOhm_m2": 1.75, "percent_of_channels_reflected": 54.2, "program's_estimate_of_the_k_sum's_error_in_the_conductance_percent": 0.7}}, "clean_boundary's_specific_resistance_fOhm_m2": {"r²SCAN": 0.649, "PBEsol": 0.648, "LAK": 0.657}, "added_resistance_fOhm_m2": {"r²SCAN": 0.019, "PBEsol": 0.02, "LAK": 0.02}, "added_as_percent_of_the_clean": {"r²SCAN": 3, "PBEsol": 3, "LAK": 3}, "agreement": "The change is within our margin of 3% in some of the methods.", "in_r²SCAN": {"guest's_neighbours_within_1.25_times_its_shortest_bonds_A": {"Ru": [2.73, 2.73, 2.73, 2.73, 2.79, 2.79, 2.86, 2.86, 2.91, 2.92, 2.92, 2.92]}, "widening_over_the_clean_boundary_A": 0.02, "grains'_slide_from_the_start_A": 0.02, "largest_change_in_a_distance_under_3.5_A_from_the_start_A": 0.01, "guest's_Bader_charge_e": -0.07}, "notes_on_the_results": {"doubts": ["In r²SCAN and PBEsol and LAK this cell or the clean one lacks the second, refined self-consistent run, so their difference is less sure.", "In the transmission's longer slab r²SCAN leaves a force of 0.12 eV/Å on a relaxed atom."]}}, {"guests_per_nm2": 3.63, "guests'_spacing_along_their_rows_and_between_those_A": [4.7, 5.9], "doubts": ["Some of these results are doubtful; see the notes after them."], "results": {"r²SCAN": {"specific_resistance_fOhm_m2": 0.677, "conductance_per_fOhm_m2": 0.7989, "perfect_crystal's_ballistic_conductance_per_fOhm_m2": 1.74, "percent_of_channels_reflected": 54.1, "program's_estimate_of_the_k_sum's_error_in_the_conductance_percent": 0.7}, "PBEsol": {"specific_resistance_fOhm_m2": 0.675, "conductance_per_fOhm_m2": 0.7981, "perfect_crystal's_ballistic_conductance_per_fOhm_m2": 1.73, "percent_of_channels_reflected": 53.9, "program's_estimate_of_the_k_sum's_error_in_the_conductance_percent": 0.7}, "LAK": {"specific_resistance_fOhm_m2": 0.688, "conductance_per_fOhm_m2": 0.7931, "perfect_crystal's_ballistic_conductance_per_fOhm_m2": 1.75, "percent_of_channels_reflected": 54.6, "program's_estimate_of_the_k_sum's_error_in_the_conductance_percent": 0.7}}, "clean_boundary's_specific_resistance_fOhm_m2": {"r²SCAN": 0.649, "PBEsol": 0.648, "LAK": 0.657}, "added_resistance_fOhm_m2": {"r²SCAN": 0.028, "PBEsol": 0.028, "LAK": 0.031}, "added_as_percent_of_the_clean": {"r²SCAN": 4, "PBEsol": 4, "LAK": 5}, "agreement": "All 3 methods with a value have it raise the resistance, by 4% to 5%.", "in_r²SCAN": {"guest's_neighbours_within_1.25_times_its_shortest_bonds_A": {"Ru": [2.71, 2.71, 2.71, 2.72, 2.8, 2.8, 2.87, 2.87, 2.89, 2.9, 2.9, 2.9]}, "widening_over_the_clean_boundary_A": 0.07, "grains'_slide_from_the_start_A": 0.05, "largest_change_in_a_distance_under_3.5_A_from_the_start_A": 0.07, "guest's_Bader_charge_e": -0.06}, "notes_on_the_results": {"doubts": ["In r²SCAN and PBEsol and LAK this cell or the clean one lacks the second, refined self-consistent run, so their difference is less sure.", "In the transmission's longer slab r²SCAN leaves a force of 0.12 eV/Å on a relaxed atom."]}}], "the_boundary": {"about": "In r²SCAN, for the clean boundary in the periodic bicrystal. A bond joins atoms within 3.24 Å. An atom is disturbed if its neighbours lie, as a root mean square, over a tenth of the shortest bond from their places in either grain.", "lattice_constants_A": [2.704, 2.704, 4.262], "energy_J_m2": 1.886, "excess_volume_A3_per_A2": 0.29, "repeat's_area_A2": 27.6, "the_boundary's_plane_is": "no mirror or glide plane", "disturbed_atoms_per_nm2": 32.7, "net_bonds_missing_per_nm2": 7.3, "shortest_distances_A": {"bicrystal": {"Ru–Ru": 2.43}, "bulk": {"Ru–Ru": 2.64}}}, "structure_at_3.63_guests_per_nm2": {"guest's_place_among_the_atoms_between_counted_from_0": 19, "repeat_in_the_plane_A": [[4.6836, 0.0, 0.0], [-2.3418, 5.8839, 0.0]], "lower_crystal": {"fills_the_heights_below_A": 3.329, "vectors_A": [[4.6836, 0.0, 0.0], [2.3418, 5.8839, 0.0], [2.3418, 0.9321, 0.9794]], "atoms_A": [["Ru", 2.168, 1.549, 5.043], ["Ru", 3.729, 0.005, 6.512]]}, "atoms_between_A": [["Ru", -0.953, 3.09, 3.577], ["Ru", -0.173, 0.615, 4.068], ["Ru", 1.387, 4.031, 4.552], ["Ru", 2.169, 1.563, 5.033], ["Ru", -0.952, 4.966, 5.527], ["Ru", -0.174, 2.489, 6.02], ["Ru", 3.729, 0.007, 6.515], ["Ru", 2.172, 3.405, 7.005], ["Ru", 1.39, 0.937, 7.488], ["Ru", -0.179, 4.357, 7.979], ["Ru", 3.726, 1.881, 8.472], ["Ru", 2.179, 5.292, 8.954], ["Ru", 1.386, 2.805, 9.439], ["Ru", 2.17, 0.323, 9.945], ["Ru", -0.974, 3.769, 10.461], ["Ru", -0.168, 1.27, 10.917], ["Ru", 1.388, 4.661, 11.331], ["Ru", 2.257, 2.108, 11.852], ["Ru", -1.119, 5.658, 12.446], ["Ag", 0.029, 3.065, 13.057], ["Ru", 1.177, 5.649, 13.671], ["Ru", 2.485, 2.1, 14.261], ["Ru", -1.331, 4.654, 14.783], ["Ru", 0.226, 1.262, 15.195], ["Ru", 1.032, 3.762, 15.652], ["Ru", 2.572, 0.315, 16.17], ["Ru", 3.355, 2.796, 16.674], ["Ru", 2.563, 5.284, 17.159], ["Ru", 1.016, 1.873, 17.641], ["Ru", 0.237, 4.348, 18.135], ["Ru", 3.352, 0.929, 18.625], ["Ru", 2.57, 3.396, 19.108], ["Ru", 1.012, -0.002, 19.599], ["Ru", 0.232, 2.48, 20.093], ["Ru", 1.011, 4.957, 20.586], ["Ru", 2.573, 1.554, 21.08], ["Ru", -1.329, 4.022, 21.561], ["Ru", 0.231, 0.606, 22.046], ["Ru", 1.011, 3.08, 22.537]], "upper_crystal": {"fills_the_heights_above_A": 22.785, "vectors_A": [[-4.6836, 0.0, 0.0], [-2.3418, -5.8839, 0.0], [-2.3418, -0.9321, 0.9794]], "atoms_A": [["Ru", 2.574, -1.549, 18.133], ["Ru", 1.012, -0.005, 19.602]]}}, "run_times": ["r²SCAN relaxation between two leads, in our DFT code (67 atoms): 12 s on one H200.", "r²SCAN relaxation of a bicrystal and its third vector, in our DFT code (156 atoms): 18 s on one H100.", "r²SCAN relaxation of a bicrystal and its third vector, in our DFT code (156 atoms): 115 s on 32 vCPUs (Intel Xeon).", "r²SCAN relaxation between two leads, in our DFT code, 2 runs (67 to 201 atoms): 103 to 721 s each on 32 vCPUs (AMD EPYC 9755).", "r²SCAN transmission in our DFT code (303 atoms): 414 s on one H100.", "PBEsol transmission in our DFT code (303 atoms): 416 s on one H100.", "LAK transmission in our DFT code (303 atoms): 578 s on one H100.", "r²SCAN transmission in our DFT code, 2 runs (101 atoms): 678 to 1,008 s each on 32 vCPUs (AMD EPYC, AMD EPYC 9755).", "PBEsol transmission in our DFT code, 2 runs (101 atoms): 894 to 1,399 s each on 32 vCPUs (AMD EPYC, Intel Xeon).", "LAK transmission in our DFT code, 2 runs (101 atoms): 980 to 1,968 s each on 32 vCPUs (AMD EPYC, Intel Xeon).", "r²SCAN relaxation of a bicrystal and its third vector, in our DFT code, 2 runs (52 atoms): 57 to 75 s each on 16 vCPUs (AMD EPYC, Intel Xeon 6975P-C)."]}